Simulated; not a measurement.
{"formula": "Sc3Ni2", "space_group": "R-3", "property": "electric field gradients and quadrupole couplings", "method": {"name": "r²SCAN", "program": "our DFT code", "known_error": "In our tests on 74 crystals, 83 quadrupole couplings of various elements lay typically 10% from the measured ones, and within 25% four times in five, though small ones can be far off."}, "notes": ["The gradients are for atoms at rest. Vzz is the tensor's principal value of largest size. A coupling is the size of eQVzz/h, for the isotope's tabulated quadrupole moment Q (Stone, IAEA, INDC(NDS)-0833, 2021). A site's number counts its element's sites in the structure's order.", "The gradient at Ni is less sure than the known error says. In our repeats of gradients over 0.3 × 10²¹ V/m² that passed our other checks, our DFT code's and VASP's sizes differed by over a quarter at 17 of 48 sites of Ni and 12 of 44 of Ir, against 4% of all others."], "caution": "Some of these results are doubtful; see the notes after them.", "structure": {"cell": {"a": 7.954, "c": 14.798}, "sites": [["Sc", "3a", 0, 0, 0], ["Sc", "6c", 0, 0, 0.2087], ["Sc", "18f", 0.0137, 0.2513, 0.5928], ["Ni", "18f", 0.0205, 0.6081, 0.5645]], "relaxed_in": "r²SCAN", "starting_structure": "a calculated one from the Open Quantum Materials Database"}, "values": {"sites": {"Sc1": {"Vzz_1e21_V_per_m2": 0.67, "asymmetry": 0.0, "Vzz_axis": "along c", "isotope": "45Sc", "quadrupole_coupling_size_MHz": 3.58, "highest_NQR_line_MHz": 0.768}, "Sc2": {"Vzz_1e21_V_per_m2": 1.15, "asymmetry": 0.0, "Vzz_axis": "along c", "isotope": "45Sc", "quadrupole_coupling_size_MHz": 6.1, "highest_NQR_line_MHz": 1.31}, "Sc3": {"Vzz_1e21_V_per_m2": 1.46, "asymmetry": 0.72, "Vzz_axis": "at 86° to its shortest bond (to Ni)", "isotope": "45Sc", "quadrupole_coupling_size_MHz": 7.77, "highest_NQR_line_MHz": 1.57}, "Ni": {"Vzz_1e21_V_per_m2": -5.43, "asymmetry": 0.4, "isotope": "61Ni", "quadrupole_coupling_size_MHz": 21.3, "highest_NQR_line_MHz": 10.9}}}, "ground_state": {"method": "r²SCAN", "program": "our DFT code", "energy_above_hull_meV_per_atom": 36, "magnetic_order": "none"}, "notes_on_the_results": {"notes": ["At Ni, a coarser mesh of k-points may change the gradient by up to a quarter, or by 0.04 × 10²¹ V/m² where it is small."]}, "run_times": {"this_property": ["Our DFT code, r²SCAN single point with electric field gradients, 2 runs (15 atoms): 15 s (400 k-points) and 24 s (704 k-points) on 16 vCPUs (AMD EPYC)."]}}